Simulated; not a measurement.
{"formula": "BiScO4", "space_group": "Cmmm", "property": "surface energy and band edges", "of": {"face": "(1 0 0)", "termination": "O, with BiScO2 at 1.31 Å beneath it as cut"}, "method": {"name": "r²SCAN on a slab, with HSE06 for the band edges that are marked so", "program": "dft", "known_error": "In our tests on ten faces, ionisation energies were on average 0.4 eV off in HSE06 and 0.8 in r²SCAN, and up to 1.1 and 1.7 too low (MgO), and seven faces' affinities 0.3 and 0.4 eV off on average, and up to 0.9 and 1.2; the surface energy is untested."}, "notes": ["The band edges given are the crystal's own.", "The surface stress is rough: in our test on one face of a metal, it went from 0.8 to 1.9 N/m with the mesh and the thickness.", "The cut breaks 8.7 Bi–O (2.06 Å) bonds per nm², for the two new faces together.", "The slab is bare and stoichiometric. A learned potential (PET-OMat) chose its cut and starting positions, from which r²SCAN relaxed it, with its middle held. A reconstruction may have been missed."], "caution": "Some of these results are doubtful; see the notes after them.", "structure": {"cell": {"a": 6.735, "b": 6.992, "c": 3.282}, "sites": [["Bi", "2a", 0, 0, 0], ["Sc", "2c", 0.5, 0, 0.5], ["O", "4g", 0.3059, 0, 0], ["O", "4j", 0, 0.1952, 0.5]], "relaxed_in": "r²SCAN", "starting_structure": "a calculated one from the Alexandria database", "slab": {"atoms": 42, "thickness_A": 23.6, "surface_cell": {"a": 3.28, "b": 6.99, "gamma": 90.0}}}, "values": {"surface_energy_J_per_m2": 1.57, "ionisation_energy_eV": 7.65, "electron_affinity_eV": 6.91, "ionisation_energy_hse06_eV": 8.71, "electron_affinity_hse06_eV": 6.96, "work_function_eV": 7.38, "gap_at_face_eV": 0.0, "tensile_surface_stress_averaged_over_directions_N_per_m": -0.3, "outer_atoms_move_out_from_slab_middle_A": {"O": -0.05}}, "ground_state": {"method": "r²SCAN", "program": "dft", "energy_above_hull_meV_per_atom": 22, "magnetic_order": "none"}, "notes_on_the_results": {"notes": ["The face has states of its own at the Fermi level. Moments or a larger reconstruction could open a gap and lower the energy.", "HSE06 was run on a mesh that is coarse for a slab with no gap, so its band edges are less sure.", "The values leave out spin–orbit coupling, which takes the crystal's gap from 0.74 to 0.78 eV, and can move both band edges.", "The remaining notes are on the crystal's structure and ground state.", "At its size, the gap in r²SCAN is typically 20 to 40% too narrow, by our tests, and can be under half the real one."]}, "run_times": {"this_property": ["The learned potential PET-OMat, first guess at the structure, which DFT may not use (6 atoms): 12 s on 4 vCPUs (Intel Xeon).", "The learned potential PET-OMat, screening and relaxations of candidate slabs, 3 runs (at most 128 atoms): from 46 s (1 face) to 4.8 min (13 faces) on 16 vCPUs (AMD EPYC), summing to 7.1 min.", "r²SCAN relaxation in a fixed cell, 7 runs (cell with vacuum): from 16 s (24 atoms, 28 k-points, 7 steps) to 33 s (42 atoms, 66 k-points, 4 steps) on 16 vCPUs (AMD EPYC), summing to 3.0 min.", "r²SCAN single point, 5 runs: from 10 s (6 atoms, 450 k-points) to 28 s (24 atoms, 45 k-points, cell with vacuum) on 4 vCPUs (AMD EPYC), summing to 95 s.", "r²SCAN single point, 7 runs: from 12 s (36 atoms, 9 k-points, cell with vacuum) to 58 s (42 atoms, 136 k-points, cell with vacuum) on 16 vCPUs (AMD EPYC), summing to 3.2 min.", "r²SCAN single point with band energies, 2 runs (cell with vacuum): 27 s (36 atoms, 45 k-points, bands at 28 k-points) and 51 s (54 atoms, 20 k-points, bands at 29 k-points) on 16 vCPUs (AMD EPYC).", "r²SCAN single point with band energies (6 atoms, 216 k-points, bands at 1 k-point): 4 s on 4 vCPUs (AMD EPYC).", "HSE06 single point with band energies (6 atoms, 216 k-points, bands at 1 k-point): 12 s on 16 vCPUs (AMD EPYC).", "HSE06 single point, 3 runs (cell with vacuum): from 1.7 min (24 atoms, 15 k-points) to 17 min (36 atoms, 9 k-points) on 16 vCPUs (AMD EPYC), summing to 23 min.", "Together these used 10 vCPU-hours.", "These runs were for 3 cuts of its faces together."]}}